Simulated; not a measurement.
{"formula": "AgIn5Te4Se4", "space_group": "P-42m", "property": "infrared spectrum", "method": {"name": "r²SCAN+rVV10, from the harmonic vibrations at Γ and the Born charges, with the response to a field in r²SCAN", "program": "dft", "known_error": "In our tests of r²SCAN on 200 measured infrared and Raman lines of 41 crystals, half of the frequencies were within 1.6% and nine in ten within 7%, soft ones worst, but no intensity was compared with a measurement."}, "notes": ["By symmetry, the optical modes are 5A1 + 3B1, seen in Raman spectra alone; 6B2 + 11E, seen in both Raman and infrared spectra; and 3A2, seen in neither.", "Only a few kinds of bond are examined in naming a mode's motion, so it may also stretch others.", "The lines are at their harmonic, transverse frequencies. Stability away from Γ wasn't calculated. Intensities are areas, averaged over directions and for a mole of the formula as it's written. A relative one has the largest as 100, and is null where symmetry forbids the line. Brackets give the direction of the field that is absorbed. Only the main shares of the kinetic energy are given.", "The values leave out spin–orbit coupling.", "The remaining notes are on the crystal's structure and ground state.", "r²SCAN+rVV10 puts Cu's and Ag's filled d levels too high, so such a compound's gap is typically 0.6 to 1.1 eV too narrow, and can close."], "caution": "Some of these results are doubtful; see the notes after them.", "structure": {"cell": {"a": 6.08, "c": 11.983}, "sites": [["Ag", "1a", 0, 0, 0], ["In", "1b", 0.5, 0.5, 0.5], ["In", "4m", 0, 0.5, 0.2634], ["Te", "4n", 0.2735, 0.2735, 0.1215], ["Se", "4n", 0.2318, 0.2318, 0.6023]], "relaxed_in": "r²SCAN+rVV10", "starting_structure": "a calculated one, made by putting other elements into a structure from the Materials Project or the Crystallography Open Database and relaxing it with the learned potential PET-OMat"}, "values": {"infrared_active_lines": 17, "strongest_line_cm-1": 191, "its_intensity_km_per_mol": 551, "total_intensity_km_per_mol": 2209, "highest_polar_longitudinal_frequency_cm-1": 214, "lines": [{"frequency_cm-1": 30, "symmetry": "E (⊥ c)", "relative_intensity": 1, "raman_active": true, "kinetic_energy": "Te 46%, Ag 33%"}, {"frequency_cm-1": 39, "symmetry": "E (⊥ c)", "relative_intensity": 0, "raman_active": true, "kinetic_energy": "In 60%, Te 25%, Se 15%"}, {"frequency_cm-1": 46, "symmetry": "A2", "relative_intensity": null, "raman_active": false, "kinetic_energy": "In 57%, Te 31%"}, {"frequency_cm-1": 48, "symmetry": "B2 (∥ c)", "relative_intensity": 0, "raman_active": true, "kinetic_energy": "Ag 56%, Te 37%"}, {"frequency_cm-1": 54, "symmetry": "E (⊥ c)", "relative_intensity": 2, "raman_active": true, "kinetic_energy": "In 55%, Se 23%, Te 21%"}, {"frequency_cm-1": 56, "symmetry": "A1", "relative_intensity": null, "raman_active": true, "kinetic_energy": "Te 45%, In 37%, Se 18%"}, {"frequency_cm-1": 58, "symmetry": "B1", "relative_intensity": null, "raman_active": true, "kinetic_energy": "In 62%, Te 30%"}, {"frequency_cm-1": 67, "symmetry": "E (⊥ c)", "relative_intensity": 1, "raman_active": true, "kinetic_energy": "Te 47%, In 37%"}, {"frequency_cm-1": 73, "symmetry": "E (⊥ c)", "relative_intensity": 5, "raman_active": true, "kinetic_energy": "In 48%, Se 48%"}, {"frequency_cm-1": 84, "symmetry": "B2 (∥ c)", "relative_intensity": 5, "raman_active": true, "kinetic_energy": "In 59%, Se 31%"}, {"frequency_cm-1": 108, "symmetry": "A1", "relative_intensity": null, "raman_active": true, "kinetic_energy": "Te 85%"}, {"frequency_cm-1": 117, "symmetry": "B2 (∥ c)", "relative_intensity": 2, "raman_active": true, "kinetic_energy": "Te 44%, Se 36%, Ag 18%"}, {"frequency_cm-1": 127, "symmetry": "E (⊥ c)", "relative_intensity": 21, "raman_active": true, "kinetic_energy": "Ag 55%, Te 38%"}, {"frequency_cm-1": 136, "symmetry": "B2 (∥ c)", "relative_intensity": 0, "raman_active": true, "kinetic_energy": "Te 56%, Se 26%, Ag 17%"}, {"frequency_cm-1": 138, "symmetry": "A1", "relative_intensity": null, "raman_active": true, "kinetic_energy": "Se 57%, Te 43%"}, {"frequency_cm-1": 148, "symmetry": "A2", "relative_intensity": null, "raman_active": false, "kinetic_energy": "Se 69%, Te 31%", "motion": "stretches In–Se"}, {"frequency_cm-1": 160, "symmetry": "E (⊥ c)", "relative_intensity": 67, "raman_active": true, "kinetic_energy": "Se 63%, In 35%", "motion": "stretches In–Se"}, {"frequency_cm-1": 160, "symmetry": "B1", "relative_intensity": null, "raman_active": true, "kinetic_energy": "Se 52%, Te 44%"}, {"frequency_cm-1": 168, "symmetry": "A1", "relative_intensity": null, "raman_active": true, "kinetic_energy": "Se 73%, Te 16%"}, {"frequency_cm-1": 168, "symmetry": "E (⊥ c)", "relative_intensity": 45, "raman_active": true, "kinetic_energy": "Se 53%, In 41%", "motion": "stretches In–Se"}, {"frequency_cm-1": 177, "symmetry": "E (⊥ c)", "relative_intensity": 93, "raman_active": true, "kinetic_energy": "In 55%, Te 44%", "motion": "stretches In–Te"}, {"frequency_cm-1": 179, "symmetry": "A2", "relative_intensity": null, "raman_active": false, "kinetic_energy": "In 43%, Te 38%, Se 18%", "motion": "stretches In–Te and In–Se"}, {"frequency_cm-1": 181, "symmetry": "E (⊥ c)", "relative_intensity": 9, "raman_active": true, "kinetic_energy": "In 59%, Te 34%", "motion": "stretches In–Te"}, {"frequency_cm-1": 186, "symmetry": "B2 (∥ c)", "relative_intensity": 14, "raman_active": true, "kinetic_energy": "Se 57%, In 37%", "motion": "stretches In–Se"}, {"frequency_cm-1": 189, "symmetry": "B1", "relative_intensity": null, "raman_active": true, "kinetic_energy": "Se 40%, In 34%, Te 26%", "motion": "stretches In–Se and In–Te"}, {"frequency_cm-1": 191, "symmetry": "B2 (∥ c)", "relative_intensity": 100, "raman_active": true, "kinetic_energy": "In 60%, Se 26%", "motion": "stretches In–Se and In–Te"}, {"frequency_cm-1": 208, "symmetry": "E (⊥ c)", "relative_intensity": 36, "raman_active": true, "kinetic_energy": "Se 50%, In 50%", "motion": "stretches In–Se"}, {"frequency_cm-1": 210, "symmetry": "A1", "relative_intensity": null, "raman_active": true, "kinetic_energy": "In 51%, Se 39%", "motion": "stretches In–Se and In–Te"}]}, "ground_state": {"method": "r²SCAN+rVV10", "program": "dft", "energy_above_hull_meV_per_atom": 11, "magnetic_order": "none"}, "notes_on_the_results": {"notes": ["The second strongest line, at 177 cm⁻¹, is 93% as strong as the strongest, so a small error could make them change places.", "The Born charges, as means over directions and each element's atoms, are 0.95 for Ag, 2.85 for In, −1.49 for Te and −2.30 for Se. A line's dipole needn't follow from the mean Born charges, since their principal values run from −2.48 to −0.70 for Te and from −2.89 to −1.29 for Se."]}, "run_times": {"this_property": ["r²SCAN+rVV10 finite-difference Γ-point phonons with their ground state (14 atoms, 100 k-points): 3.3 min on 16 vCPUs (AMD EPYC).", "r²SCAN DFPT permittivity and Born charges with their ground state (14 atoms, 100 k-points, further k-points of its own for the field's response): 1.8 min on 16 vCPUs (AMD EPYC).", "Together these used 80 vCPU-minutes."]}}